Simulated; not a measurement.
{"formula": "BaPtAsO6", "space_group": "P312", "property": "magnetic ground state among collinear orders", "method": {"name": "r²SCAN", "program": "dft", "known_error": "On oxides and halides that come out as metals without a U in our tests, it told rightly whether a magnet has a net moment or is an antiferromagnet in 25 of 44, and gave moments to 32 of 38 that have no magnetic order. Its competing phases and elements may have used one too. Put on one zero, their energies agreed within 0.13 meV per atom in nine of ten, but about one magnetic run in fifty ended in another state."}, "notes": ["The moments are spins alone, and a site's is that within a sphere whose radius is about 0.4 of its atom's shortest bond.", "The values with spin–orbit coupling rest on a further run, with no atom moved and the spins started along c. All the others leave it out.", "Without a U, r²SCAN can turn an insulating oxide or halide with moments into a metal.", "r²SCAN can give a metal moments that are too large, or that the real one lacks, and can choose the wrong order."], "caution": "Some of these results are doubtful; see the notes after them.", "values": {"magnetic_order": "ferromagnetic", "kind_of_order_is_decided_in_this_method": false, "net_moment_μB_per_formula_unit": 1.0, "magnetisation_T": 0.089, "site_moments_μB": {"Pt": 0.29, "O": [0.17, 0.05]}, "spin_polarisation_at_fermi_level_percent": -98, "whole_band_gap_of_the_insulating_spin_eV": 2.79, "with_spin_orbit": {"sizes_of_spin_moments_μB": {"Pt": 0.28, "O": {"from": 0.04, "to": 0.15}}, "net_spin_moment_μB_per_formula_unit": 0.93}, "without_it_on_the_same_k_points": {"sizes_of_spin_moments_μB": {"Pt": 0.29, "O": {"from": 0.04, "to": 0.17}}, "net_spin_moment_μB_per_formula_unit": 1.0}, "list_of_orders": [{"order": "parallel spins", "energy_meV_per_magnetic_atom": 0}, {"order": "spins opposed in none of the Pt–Pt pairs at 5.06 Å and all at 5.83 Å", "energy_meV_per_magnetic_atom": 1.4}, {"order": "spins opposed in half of the Pt–Pt pairs at 5.06 Å and none at 5.83 Å", "energy_meV_per_magnetic_atom": 2.8}, {"order": "spins opposed in all of the Pt–Pt pairs at 5.06 Å and all at 5.83 Å", "energy_meV_per_magnetic_atom": 12.3}]}, "structure": {"cell": {"a": 5.089, "c": 5.825}, "sites": [["Ba", "1a", 0, 0, 0], ["Pt", "1d", "1/3", "2/3", 0.5], ["As", "1f", "2/3", "1/3", 0.5], ["O", "6l", 0.3887, 0.0195, 0.6814]], "relaxed_in": "r²SCAN", "starting_structure": "a calculated one from the Alexandria database"}, "ground_state": {"method": "r²SCAN", "program": "dft", "energy_above_hull_meV_per_atom": 75}, "notes_on_the_results": {"notes": ["By their coarse meshes of k-points, the list's energies can be several meV off.", "The polarisation is averaged over about 0.1 eV, and is negative since it favours the minority spin.", "The magnetic order is undecided, since the lowest states are too close to rank with confidence. One of them has opposed spins and no net moment, and the values are for another.", "This is the lowest state found from 13 collinear starts. The list's distances and energies, per Pt, are from rougher runs with fewer k-points, on one structure close to the final one. With the two compared states relaxed and with the full k-points, the best other state lies 1.5 meV per Pt higher. The list leaves out further states, from +13.2 up.", "Parallel spins gain 5.5 meV per Pt on leaving the crystal's symmetry, under which the electrons share a degenerate level's orbitals equally. That comes from filling some of those orbitals rather than others, together with the distortion, and mostly from the filling if the atoms hardly move.", "A distortion to a lower symmetry strains the crystal by up to 1.5% and shifts atoms by up to 0.04 Å, which is averaged out in the structure that is given. Before that averaging, Pt has 6 O (2 at 1.95, 2 at 1.99 and 2 at 2.00 Å).", "It is a half-metal, with its gap in the majority spin."]}}